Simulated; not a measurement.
{"series": "AlN with 8 Mg on cation sites and 8 X on cation sites, in a cell of 48 formula units, as a film at +2% strain", "what_changes": "the element X", "about": "These values are gathered from the members' own records, and the series may have further members that aren't given here. A pair of members is compared in the methods that have both. The methods disagree on it if two put it in opposite orders, each by more than any stated margin, and it's otherwise too close to tell if one is within that margin. Signs are counted likewise. A percentage is null where the mean size is within the margin. Agreement between methods doesn't show that they're right.", "quantities": [{"quantity": "the wurtzite phase's gap, in eV", "methods_and_checks": ["DFT, from structures that the learned potential PET-MAD proposed. Each semilocal functional has its own relaxations, and any other method is a single point on those of r²SCAN+rVV10. A film is a bulk cell, strained from its own composition's stress-free wurtzite phase. The gap counts a defect's level. The nearest checks against measurements follow. The HSE06 gap, against AlScN, AlBN, AlYN and ZnMgO films: 12% off on 13 values (mark 10%); the changes are 39% off; 7 of 8 go the right way. This missed our marks."], "members": [{"member": "Ti", "r²SCAN+rVV10": 1.79, "r²SCAN": 1.79, "PBEsol": 1.54, "LDA": 1.5, "HSE06": 2.71}, {"member": "Zr", "r²SCAN+rVV10": 2.16, "r²SCAN": 2.19, "PBEsol": 1.78, "LDA": 1.72, "HSE06": 2.95}, {"member": "Hf", "r²SCAN+rVV10": 2.49, "r²SCAN": 2.52, "PBEsol": 2.07, "LDA": 2.0, "HSE06": 3.3}, {"member": "Si", "r²SCAN+rVV10": 3.34, "r²SCAN": 3.35, "PBEsol": 2.7, "LDA": 2.94, "HSE06": 4.14}], "agreement": {"margin": 0.03, "all methods": {"on_each_member's_sign": {"agree": 4, "disagree": 0}, "on_each_pair's_order": {"agree": 6, "disagree": 0}}, "r²SCAN against r²SCAN+rVV10": {"on_each_member's_sign": {"agree": 4, "disagree": 0}, "on_each_pair's_order": {"agree": 6, "disagree": 0}, "mean_difference": 0.0175, "mean_absolute_difference_as_percent_of_the_mean_size": 0.7, "mean_absolute_difference_in_changes_between_members_as_percent_of_their_mean_size": 2.2}, "PBEsol against r²SCAN+rVV10": {"on_each_member's_sign": {"agree": 4, "disagree": 0}, "on_each_pair's_order": {"agree": 6, "disagree": 0}, "mean_difference": -0.423, "mean_absolute_difference_as_percent_of_the_mean_size": 17.3, "mean_absolute_difference_in_changes_between_members_as_percent_of_their_mean_size": 24.3}, "LDA against r²SCAN+rVV10": {"on_each_member's_sign": {"agree": 4, "disagree": 0}, "on_each_pair's_order": {"agree": 6, "disagree": 0}, "mean_difference": -0.405, "mean_absolute_difference_as_percent_of_the_mean_size": 16.6, "mean_absolute_difference_in_changes_between_members_as_percent_of_their_mean_size": 12.9}, "HSE06 against r²SCAN+rVV10": {"on_each_member's_sign": {"agree": 4, "disagree": 0}, "on_each_pair's_order": {"agree": 6, "disagree": 0}, "mean_difference": 0.83, "mean_absolute_difference_as_percent_of_the_mean_size": 33.9, "mean_absolute_difference_in_changes_between_members_as_percent_of_their_mean_size": 8.0}}}, {"quantity": "the barrier to uniform reversal by the layered hexagonal structure, in meV per formula unit", "methods_and_checks": ["DFT, from structures that the learned potential PET-MAD proposed. Each semilocal functional has its own relaxations, and any other method is a single point on those of r²SCAN+rVV10. A film is a bulk cell, strained from its own composition's stress-free wurtzite phase. A barrier is its top over the starting state, so it leaves out the larger climb from any lower structure on the way. Barriers have no measured values. The nearest checks against measurements follow, for r²SCAN+rVV10. The steepest slope of a uniform reversal's energy against its polarisation, in stress-free cells, against alloy films' coercive fields: 4.0 times as large on 9 values (mark 50%). This missed our marks. In clamped AlScN it's 6 times. Films switch by nuclei and moving walls. That slope's relative changes, against those of coercive fields: the changes are 39% off; 12 of 14 go the right way. This met our marks."], "members": [{"member": "Ti", "r²SCAN+rVV10": 123.7, "r²SCAN": 134.0, "PBEsol": 96.4, "LDA": 86.1, "HSE06": 126.2}, {"member": "Zr", "r²SCAN+rVV10": 140.2, "r²SCAN": 149.1, "PBEsol": 108.4, "LDA": 104.3, "HSE06": 136.9}, {"member": "Hf", "r²SCAN+rVV10": 135.0, "r²SCAN": 144.9, "PBEsol": 107.7, "LDA": 102.4, "HSE06": 139.9}, {"member": "Si", "r²SCAN+rVV10": 298.9, "r²SCAN": 307.1, "PBEsol": 263.4, "LDA": 262.8, "HSE06": 298.8}], "agreement": {"margin": 2.0, "all methods": {"on_each_member's_sign": {"agree": 4, "disagree": 0}, "on_each_pair's_order": {"agree": 5, "disagree": 1}}, "r²SCAN against r²SCAN+rVV10": {"on_each_member's_sign": {"agree": 4, "disagree": 0}, "on_each_pair's_order": {"agree": 6, "disagree": 0}, "mean_difference": 9.33, "mean_absolute_difference_as_percent_of_the_mean_size": 5.3, "mean_absolute_difference_in_changes_between_members_as_percent_of_their_mean_size": 1.4}, "PBEsol against r²SCAN+rVV10": {"on_each_member's_sign": {"agree": 4, "disagree": 0}, "on_each_pair's_order": {"agree": 5, "disagree": 0, "too_close_to_tell": 1}, "mean_difference": -30.5, "mean_absolute_difference_as_percent_of_the_mean_size": 17.5, "mean_absolute_difference_in_changes_between_members_as_percent_of_their_mean_size": 5.5}, "LDA against r²SCAN+rVV10": {"on_each_member's_sign": {"agree": 4, "disagree": 0}, "on_each_pair's_order": {"agree": 5, "disagree": 0, "too_close_to_tell": 1}, "mean_difference": -35.5, "mean_absolute_difference_as_percent_of_the_mean_size": 20.4, "mean_absolute_difference_in_changes_between_members_as_percent_of_their_mean_size": 2.9}, "HSE06 against r²SCAN+rVV10": {"on_each_member's_sign": {"agree": 4, "disagree": 0}, "on_each_pair's_order": {"agree": 5, "disagree": 1}, "mean_difference": 1.0, "mean_absolute_difference_as_percent_of_the_mean_size": 1.5, "mean_absolute_difference_in_changes_between_members_as_percent_of_their_mean_size": 5.1}}}, {"quantity": "the barrier on the lowest free path found, in meV per formula unit", "methods_and_checks": ["DFT, from structures that the learned potential PET-MAD proposed. Each semilocal functional has its own relaxations, and any other method is a single point on those of r²SCAN+rVV10. A film is a bulk cell, strained from its own composition's stress-free wurtzite phase. A barrier is its top over the starting state, so it leaves out the larger climb from any lower structure on the way. On a free path the rows of atoms needn't reverse in step, so its barrier depends on the cell's size. The main method is r²SCAN+rVV10. The other methods have only the saddle that is highest in the main one. Barriers have no measured values. The nearest checks against measurements follow, for r²SCAN+rVV10. The steepest slope of a uniform reversal's energy against its polarisation, in stress-free cells, against alloy films' coercive fields: 4.0 times as large on 9 values (mark 50%). This missed our marks. In clamped AlScN it's 6 times. Films switch by nuclei and moving walls. That slope's relative changes, against those of coercive fields: the changes are 39% off; 12 of 14 go the right way. This met our marks."], "members": [{"member": "Ti", "note": "Its own record lists a doubt. In r²SCAN no saddle was found near the free path's top, so it has no value there.", "r²SCAN+rVV10": 60.8, "PBEsol": 57.3, "LDA": 58.5, "HSE06": 58.4}, {"member": "Zr", "r²SCAN+rVV10": 52.0, "r²SCAN": 51.2, "PBEsol": 49.1, "LDA": 48.9, "HSE06": 50.9}, {"member": "Hf", "r²SCAN+rVV10": 53.3, "r²SCAN": 52.4, "PBEsol": 50.4, "LDA": 50.8, "HSE06": 51.8}, {"member": "Si", "r²SCAN+rVV10": 79.6, "r²SCAN": 77.3, "PBEsol": 76.0, "LDA": 78.5, "HSE06": 77.6}], "agreement": {"margin": 2.0, "all methods": {"on_each_member's_sign": {"agree": 4, "disagree": 0}, "on_each_pair's_order": {"agree": 5, "disagree": 0, "too_close_to_tell": 1}}, "PBEsol against r²SCAN+rVV10": {"on_each_member's_sign": {"agree": 4, "disagree": 0}, "on_each_pair's_order": {"agree": 5, "disagree": 0, "too_close_to_tell": 1}, "mean_difference": -3.22, "mean_absolute_difference_as_percent_of_the_mean_size": 5.3, "mean_absolute_difference_in_changes_between_members_as_percent_of_their_mean_size": 3.0}, "LDA against r²SCAN+rVV10": {"on_each_member's_sign": {"agree": 4, "disagree": 0}, "on_each_pair's_order": {"agree": 5, "disagree": 0, "too_close_to_tell": 1}, "mean_difference": -2.25, "mean_absolute_difference_as_percent_of_the_mean_size": 3.7, "mean_absolute_difference_in_changes_between_members_as_percent_of_their_mean_size": 6.9}, "HSE06 against r²SCAN+rVV10": {"on_each_member's_sign": {"agree": 4, "disagree": 0}, "on_each_pair's_order": {"agree": 5, "disagree": 0, "too_close_to_tell": 1}, "mean_difference": -1.75, "mean_absolute_difference_as_percent_of_the_mean_size": 2.8, "mean_absolute_difference_in_changes_between_members_as_percent_of_their_mean_size": 4.9}, "r²SCAN against r²SCAN+rVV10": {"on_each_member's_sign": {"agree": 3, "disagree": 0}, "on_each_pair's_order": {"agree": 2, "disagree": 0, "too_close_to_tell": 1}, "mean_difference": -1.33, "mean_absolute_difference_as_percent_of_the_mean_size": 2.2, "mean_absolute_difference_in_changes_between_members_as_percent_of_their_mean_size": 5.4}}}, {"quantity": "the polarisation that reverses by the layered hexagonal structure, in μC/cm²", "methods_and_checks": ["DFT, from structures that the learned potential PET-MAD proposed. Each semilocal functional has its own relaxations, and any other method is a single point on those of r²SCAN+rVV10. A film is a bulk cell, strained from its own composition's stress-free wurtzite phase. The nearest checks against measurements follow, for r²SCAN+rVV10. The polarisation, against the remanent one of AlScN, AlBN, AlYN, AlGdN, GaScN and ZnMgO films: 7% off on 15 values (mark 10%); the changes are 37% off; 6 of 6 go the right way. This met our marks."], "members": [{"member": "Ti", "r²SCAN+rVV10": 112.6, "r²SCAN": 113.2, "PBEsol": 110.6, "LDA": 111.0}, {"member": "Zr", "r²SCAN+rVV10": 101.7, "r²SCAN": 102.5, "PBEsol": 99.0, "LDA": 99.2}, {"member": "Hf", "r²SCAN+rVV10": 102.9, "r²SCAN": 103.8, "PBEsol": 100.8, "LDA": 101.1}, {"member": "Si", "r²SCAN+rVV10": 125.1, "r²SCAN": 125.1, "PBEsol": 123.6, "LDA": 125.5}], "agreement": {"margin": 0.3, "all methods": {"on_each_member's_sign": {"agree": 4, "disagree": 0}, "on_each_pair's_order": {"agree": 6, "disagree": 0}}, "r²SCAN against r²SCAN+rVV10": {"on_each_member's_sign": {"agree": 4, "disagree": 0}, "on_each_pair's_order": {"agree": 6, "disagree": 0}, "mean_difference": 0.575, "mean_absolute_difference_as_percent_of_the_mean_size": 0.5, "mean_absolute_difference_in_changes_between_members_as_percent_of_their_mean_size": 3.6}, "PBEsol against r²SCAN+rVV10": {"on_each_member's_sign": {"agree": 4, "disagree": 0}, "on_each_pair's_order": {"agree": 6, "disagree": 0}, "mean_difference": -2.08, "mean_absolute_difference_as_percent_of_the_mean_size": 1.9, "mean_absolute_difference_in_changes_between_members_as_percent_of_their_mean_size": 4.6}, "LDA against r²SCAN+rVV10": {"on_each_member's_sign": {"agree": 4, "disagree": 0}, "on_each_pair's_order": {"agree": 6, "disagree": 0}, "mean_difference": -1.38, "mean_absolute_difference_as_percent_of_the_mean_size": 1.4, "mean_absolute_difference_in_changes_between_members_as_percent_of_their_mean_size": 11.1}}}]}